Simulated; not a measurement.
{"formula": "Li6U2ZrN6", "space_group": "P-31m", "property": "altermagnetism and spin splitting", "method": {"name": "r²SCAN", "program": "dft", "known_error": "Its classing of a given order agreed with a second analysis for all 137 antiferromagnets in our tests, so it is as sure as the calculated order and structure."}, "notes": ["The values leave out spin–orbit coupling.", "The remaining notes are on the crystal's structure and ground state.", "A partly filled 5f shell has several states in r²SCAN, and a calculation can end in one that is up to 0.1 eV per atom above the lowest, with another gap and another ranking of the magnetic orders. In our tests, r²SCAN's volumes for metals with moments on uranium ran from 4% too small to 7% too large. In our tests against measurement, r²SCAN bound U₂N₃ too strongly, by 0.12 to 0.15 eV per atom, though it had UN's formation energy right.", "The moments on uranium are the spins alone, without the orbital moment, which opposes the spin and is usually as large or larger. The real moments on uranium, and their order, may be quite different, and in many such metals they vanish.", "DFT can miss strong correlation in the 5f bands of uranium, so the real states at the Fermi level may be quite different.", "r²SCAN can give a metal moments that are too large, or that the real one lacks, and can choose the wrong order."], "values": {"is_altermagnet": false, "largest_spin_moment_within_a_sphere_μB": 1.52}, "structure": {"cell": {"a": 5.955, "c": 5.457}, "sites": [["Li", "6k", 0.327, 0, 0.3917], ["U", "2c", "1/3", "2/3", 0], ["Zr", "1a", 0, 0, 0], ["N", "6k", 0.3267, 0, 0.7748]], "relaxed_in": "r²SCAN", "starting_structure": "a calculated one, made by putting other elements into a structure from the Materials Project or the Crystallography Open Database and relaxing it with the learned potential PET-OMat"}, "ground_state": {"method": "r²SCAN", "program": "dft", "energy_above_hull_meV_per_atom": 33, "magnetic_order": "antiferromagnetic"}, "notes_on_the_results": {"notes": ["In the calculated order, spins are parallel out to 3.44 Å, and opposed in all of the U–U pairs at 5.46 Å and in none at 5.95 Å. The real crystal's pattern can be another.", "It isn't an altermagnet, since a translation takes one spin's atoms to the other's, which makes the two spins' bands the same at every k-point. None of the orders that were searched is one."]}}